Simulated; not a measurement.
{"formula": "CaGa2O4", "space_group": "Pna2_1", "property": "the electronic and static permittivities, Born charges and optical vibrations at Γ", "method": {"name": "the dielectric response, starting from the crystal as relaxed in revPBE", "program": "our DFT code", "run_in": "revPBE", "as_run": ["Our DFT code calculated the response to a field and the vibrations at Γ by perturbation theory in revPBE, for the relaxed crystal."], "by_quantity": ["birefringence: revPBE, of the electrons alone, at long wavelengths; in size", "refractive index: revPBE, of the electrons alone, at long wavelengths"], "in_general": "Perturbation theory gives the electronic permittivity and, except in most magnets, the Born charges. Where it can't take the ground state's functional, another stands in. Harmonic vibrations give the ions' part. Against measurements, r²SCAN's electronic permittivity was typically 5% off (HSE06's 2%), at worst 31% high or 66% low, and the top frequency 3%. Across 120 crystals, r²SCAN's static permittivity was typically 4% off below 20, and 21% above. Our DFT code gives the electrons' response and force constants. A repeat uses VASP. Our own scripts take slopes where runs give only forces or Berry phases, impose symmetry and sum rules, find the modes, and apply Gonze and Lee's formulas."}, "notes": ["Our DFT code calculated the response to a field and the vibrations at Γ by perturbation theory in revPBE, for the relaxed crystal."], "structure": {"cell": {"a": 10.508, "b": 7.968, "c": 9.347}, "sites": [["Ca", "4a", 0.1109, 0.0112, 0], ["Ca", "4a", 0.1838, 0.4998, 0.0456], ["Ga", "4a", 0.0965, 0.6811, 0.6679], ["Ga", "4a", 0.1127, 0.2858, 0.6677], ["Ga", "4a", 0.1327, 0.6915, 0.3408], ["Ga", "4a", 0.1497, 0.2443, 0.3415], ["O", "4a", 0.0286, 0.4779, 0.6053], ["O", "4a", 0.0375, 0.2362, 0.8449], ["O", "4a", 0.0439, 0.1778, 0.1915], ["O", "4a", 0.0875, 0.1395, 0.51], ["O", "4a", 0.1865, 0.6491, 0.8361], ["O", "4a", 0.2007, 0.4712, 0.3188], ["O", "4a", 0.2068, 0.7482, 0.5187], ["O", "4a", 0.2073, 0.7896, 0.1739]], "relaxed_in": "revPBE", "starting_structure": "a measured one from the Crystallography Open Database"}, "values": {"electronic_permittivity": 3.49, "static_permittivity": 12.4, "refractive_index": 1.868, "birefringence": 0.046, "lowest_optical_vibration_at_Γ_in_cm⁻¹": 56, "highest_vibration_at_Γ_without_the_longitudinal_shift_in_cm⁻¹": 701, "highest_vibration_at_Γ_with_the_longitudinal_shift_in_cm⁻¹": 724}, "notes_on_the_results": {"notes": ["Electronic permittivity ε∞, with the ions held: 3.53 along a, 3.38 along b and 3.56 along c, with a mean of 3.49. Well below the gap and above the vibrations, the mean gives a refractive index of 1.868, and the birefringence is 0.046.", "Born charges in e, as means over directions, with their range over an element's sites: Ca +2.43 to +2.55, Ga +2.62 to +2.78, O −2.01 to −1.92.", "Static permittivity, with the ions free and the cell held: 11.6 along a, 13.2 along b and 12.4 along c, with a mean of 12.4. Of the 8.90 that the ions add to the mean, 0.88 comes from the vibration at 160 cm⁻¹ (kinetic energy 49% O, 31% Ca and 20% Ga). The lowest vibration that adds 0.1 or more is at 99 cm⁻¹ (38% Ca, 32% Ga and 30% O), and adds 0.31. The polar vibrations' mean frequency, weighted by what each adds and taken over inverse squares, is 154 cm⁻¹. That leaves out those under 61 cm⁻¹, which together add only 0.07.", "Optical vibrations at Γ, without the longitudinal shift, run from 56 to 701 cm⁻¹, and number 165. The lowest one's kinetic energy is 54% Ga, 27% O and 19% Ca, and the highest one's 93% O. With the field that a long polar wave brings, the highest frequency in any direction is 724 cm⁻¹."]}, "run_times": {"this_calculation": ["Our DFT code, revPBE DFPT Γ-point phonons, permittivity and Born charges with their ground state (56 atoms, 3×3×3 k-mesh, further k-points of its own for the field's response): 13 min on 16 vCPUs (AMD EPYC)."]}}